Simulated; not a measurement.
{"formula": "Pb2ZrTiO6", "space_group": "P4mm", "property": "point defect", "of": {"defect": "Ti on Zr's site"}, "method": {"name": "HSE06 supercell at one k-point, with the atoms held where r²SCAN left them after a search in PBEsol, and corrected for its size", "program": "VASP 6.6.1, with our DFT code for the band gap and the permittivities, and pydefect 0.10.1 for the correction", "known_error": "This sort of defect wasn't checked systematically, but donors' levels deeper than 0.1 eV were 0.3 eV from measured ones on average, and anion vacancies' 0.5 eV."}, "notes": ["Charges from +4 to −2 were calculated, in a supercell of 80 atoms whose images lie 11.3 Å apart. There, at one mean-value k-point, away from Γ, VASP relaxed 21 defect structures with PBEsol, and then, with r²SCAN, the best at each charge that the defect held. A relaxation stops, often at its first step in the second functional, once it is predicted to gain under 4 meV more in the first or 8 meV in the second, and that gain is counted. One that runs out of steps may have up to 50 meV left. The size correction (after Kumagai and Oba) uses a static permittivity of 20 to 161 by axis.", "An electron that might trap itself beside it wasn't sought.", "The remaining notes are on the crystal's structure and ground state.", "The gap in r²SCAN is typically 20 to 30% too narrow, by our tests.", "With spin–orbit coupling a gap in r²SCAN is usually too narrow, so it needn't be nearer the real one than the gap without."], "caution": "Some of these results are doubtful; see the notes after them.", "structure": {"cell": {"a": 5.646, "c": 4.324}, "sites": [["Pb", "2c", 0.5, 0, 0], ["Zr", "1a", 0, 0, 0.4384], ["Ti", "1b", 0.5, 0.5, 0.4486], ["O", "1a", 0, 0, 0.8948], ["O", "1b", 0.5, 0.5, 0.8516], ["O", "4d", 0.2584, 0.2584, 0.3537]], "relaxed_in": "r²SCAN", "starting_structure": "a calculated one from the Materials Project"}, "values": {"stable_charges": null, "transition_levels": null}, "ground_state": {"method": "r²SCAN", "program": "our DFT code", "energy_above_hull_meV_per_atom": 21, "magnetic_order": "none"}, "notes_on_the_results": {"notes": ["VASP then ran HSE06 on six of the defect's structures and on the perfect cell, with the atoms held. Those are the states that were stable in r²SCAN or might become so, and the hybrid hasn't tested any other charge. The valence-band top is the perfect cell's highest level, moved by r²SCAN's step from its k-point to the true top, and the gap of 3.5 eV is HSE06's by our DFT code. These values leave out spin–orbit coupling, which narrows the ground state's gap by 0.18 eV.", "Its levels in HSE06 aren't settled, since not every run finished soundly.", "Counting from the valence-band top, the study from r²SCAN's energies, in the same gap, has (+4/0) unsettled at 0.18 eV; (0/−1) at 3.07 eV.", "These further numbers aren't settled. By HSE06's own states, at +4, +3, +2, 0 and −1, (+4/0) lies 0.23 eV above the valence-band top, and (0/−1) lies 0.31 eV below the conduction-band bottom."]}, "run_times": {"this_property": ["Our DFT code, r²SCAN single point (10 atoms, 72 k-points): 4 s on 4 vCPUs (AMD EPYC 9R45).", "Our DFT code, HSE06 single point with band energies (10 atoms, 64 k-points, bands at 2 k-points): 24 s on 16 vCPUs (Intel Xeon 6975P-C).", "Our DFT code, r²SCAN single point with band energies (10 atoms, 175 k-points, bands at 4 k-points): 6 s on 4 vCPUs (AMD EPYC).", "Our DFT code, r²SCAN DFPT Γ-point phonons, permittivity and Born charges with their ground state (10 atoms, 72 k-points, further k-points of its own for the field's response): 61 s on 4 vCPUs (Intel Xeon 6975P-C).", "Our DFT code, r²SCAN DFPT Γ-point phonons with their ground state (10 atoms, 250 k-points): 62 s on 4 vCPUs (Intel Xeon 6975P-C).", "pydefect, finite-size charge corrections, 33 runs: 2 to 12 s each on 4 vCPUs, summing to 1.8 min.", "Its runs, timed or not, include those on the perfect crystal, and the semilocal search for the defect's structures."]}}